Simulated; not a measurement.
{"formula": "Sr2NF", "space_group": "R3m", "property": "Bader charges", "method": {"name": "r²SCAN, with Bader's analysis of the density", "program": "our DFT code", "known_error": "In our tests on over 100 crystals, our DFT code's and VASP's mean charges of an element differed by 0.01 e in the median, and by about 0.3 e at most, in perchlorates, where our DFT code's match a calculation with all the electrons."}, "notes": ["A Bader charge is not an oxidation state: in a salt it's usually smaller, and in an alloy it also counts how the atoms share the space.", "Our own script averages the atoms' charges, and gives any maximum of the density on a bond between two like atoms of a non-metal or metalloid to those atoms.", "The remaining notes are on the crystal's structure and ground state.", "The gap in r²SCAN is typically 20 to 30% too narrow, by our tests."], "values": {"mean_charges_e": {"Sr": 1.44, "N": -1.97, "F": -0.91}, "mean_basin_volumes_Å3": {"Sr": 19.0, "N": 19.9, "F": 18.3}}, "structure": {"cell": {"a": 3.703, "c": 19.242}, "sites": [["Sr", "3a", 0, 0, 0], ["Sr", "3a", 0, 0, 0.1886], ["N", "3a", 0, 0, 0.5937], ["F", "3a", 0, 0, 0.422]], "relaxed_in": "r²SCAN", "starting_structure": "a calculated one from the Alexandria database"}, "ground_state": {"method": "r²SCAN", "program": "our DFT code", "energy_above_hull_meV_per_atom": 60, "magnetic_order": "none"}, "notes_on_the_results": {"notes": ["The remaining notes are on the crystal's structure and ground state.", "The crystal lies 60 meV per atom above another structure of this formula, one built by analogy in space group R-3m."]}, "run_times": {"this_property": ["Our DFT code, r²SCAN single point with Bader charges (4 atoms, 500 k-points): 7 s on 4 vCPUs (Intel Xeon)."]}}